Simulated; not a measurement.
{"title": "H* + H* → H₂(g), at the two atoms of one dimer (Si–H and Si–H) on H-covered Si(001)-2×1, strained by +1.5% in its plane", "sort": "recombinative desorption", "process": "epitaxy on Si from the vapour, or its doping, pretreatment or contamination", "equation": "H* + H* → H₂(g)", "surface": "H-covered Si(001)-2×1, strained by +1.5% in its plane: rows of dimers, eight to a cell. Each dangling bond bears H. The site is the two atoms of one dimer (Si and Si), which each bear H. In the equation, * marks a group on the surface.", "series": [{"series": "recombinative desorption, as the strain changes (reaction: H* + H* → H₂(g); crystal: Si; face: (001)-2×1; cover of the other sites: H; at the two atoms of one dimer (Si–H and Si–H))", "what_changes": "the strain", "here": "strained by +1.5% in its plane"}, {"series": "recombinative desorption, as the cover of the other sites changes (reaction: H* + H* → H₂(g); crystal: Si; face: (001)-2×1; strain: strained by +1.5% in its plane; at the two atoms of one dimer (Si–H and Si–H))", "what_changes": "the cover of the other sites", "here": "H"}, {"series": "recombinative desorption, as the reaction changes (crystal: Si; face: (001)-2×1; cover of the other sites: H; site: the two atoms of one dimer; strain: strained by +1.5% in its plane)", "what_changes": "the reaction", "here": "H* + H* → H₂(g), at the two atoms of one dimer (Si–H and Si–H)"}, {"series": "recombinative desorption, as the crystal changes (reaction: H* + H* → H₂(g); face: (001)-2×1; cover of the other sites: H; site: the two atoms of one dimer; strain: strained by +1.5% in its plane)", "what_changes": "the crystal", "here": "Si, at the two atoms of one dimer (Si–H and Si–H)"}, {"series": "recombinative desorption, as the site changes (reaction: H* + H* → H₂(g); crystal: Si; face: (001)-2×1; cover of the other sites: H; strain: strained by +1.5% in its plane)", "what_changes": "the site", "here": "at the two atoms of one dimer (Si–H and Si–H)"}], "method": {"slab": "The slab has 7 atomic layers, and was built, before its strain, at the bulk's r²SCAN+rVV10 lattice constants. Its lowest two layers are held, as is the underside's ending of H. The top's reconstruction and cover were chosen, and weren't tested against others. For this record DFT relaxed all but the 64 held atoms of the slab's 160 (Si₁₁₂H₄₈), in a periodic cell of 15.61 by 15.61 Å at 90° (2.44 nm²) that is 27.5 Å high.", "dft": "Plane-wave PAW DFT in our DFT code, with a cutoff of 510 eV (around which the plane waves fade out), the single k-point (0.25, 0.25), Gaussian smearing of 0.02 eV and a dipole correction. Each gas is one molecule in a box, at the same cutoff. Structures were converged on r²SCAN+rVV10's own forces, to 0.03 eV/Å unless a doubt says otherwise, by our optimiser, in which a learned potential only chooses the next point. Each energy is then a single point with a search for lower electronic states, magnetic ones included. The values in HSE06-D3(BJ), rev-vdW-DF2 and RPBE are such single points on r²SCAN+rVV10's structures, and not those methods' own minima or saddles. RPBE has no dispersion term, so can put a state that dispersion binds, as it does a large adsorbed molecule, far too high.", "search": "Paths were searched with the potential PET-MAD (PET-MAD-S 1.6, learned from r²SCAN without spin), with D3(BJ) added. From 3 choices of reacting atoms it relaxed 96 poses with the bonds half made, tried to climb from 3 of them to saddles, and drove the bonds from 10 other starts, and found 13 paths, repeats included. 3 of the lowest paths were then tried in DFT. The record gives one that runs downhill from the gas if there is one, and otherwise the lowest, preferring those without side reactions. Each saddle has a negative curvature in DFT, and was followed down on both sides. A lower path, or another reaction altogether, may exist.", "clusters": "A value “on a cluster” is the slab's in HSE06-D3(BJ), plus the named method's less HSE06-D3(BJ)'s on H14Si9, which is cut from each structure around the reacting atoms, with H on its 12 cut bonds. A gas is its own cluster. Those runs are our DFT code's, all-electron and scalar-relativistic, with the functionals in x2c-TZVPPall with added diffuse functions, and with no counterpoise correction. CCSD(T) is on restricted Hartree–Fock orbitals, with a frozen core and frozen natural orbitals, in x2c-TZVPPall, and MP2 adds the step to x2c-QZVPPall with diffuse functions, without extrapolating. Whatever the cluster leaves out, such as most of a molecule's binding by dispersion, stays the hybrid's. As a test of the cut, the change from r²SCAN+rVV10 to HSE06-D3(BJ) in the barrier differs by 0.03 eV between cluster and slab, or 1% of that value.", "zero_point_terms": "They are harmonic, from the vibrations of 8 atoms at and around the reacting bonds, with all the others held. Each is for r²SCAN+rVV10's own states, and needn't suit a method whose value is between others."}, "known_errors": ["This sort of step missed our check against measurements. Against 6 measured barriers to the desorption of H₂ from Si, Ge and diamond, and of HCl and HBr from Ge, with zero-point terms added and the lowest of our mechanisms for each, r²SCAN+rVV10 was off by 0.33 eV on average (15% of their mean size), and too high in 4. On the same structures the error was 0.34 eV (15%) in HSE06-D3(BJ), 0.43 eV (19%) in rev-vdW-DF2, 0.49 eV (21%) in RPBE. Of 8 differences over 0.3 eV between those cases, r²SCAN+rVV10 had the right sign in 8, and was off by 0.63 eV (39%) on average. Most of the references rest on desorption peaks with an assumed prefactor, and are uncertain by about 15%. The largest misses, on diamond, are each for one mechanism. ", "In 94 random steps of this kind, a second search with two to four times the tries found a path more than 0.1 eV lower, or one with no barrier, in 6, where barriers averaged 1.0 eV. Six slower ones hadn't ended, and neither search can find a mechanism that wasn't among its routes.", "On our structures, mostly of non-metals, VASP's single points repeated 133 of r²SCAN+rVV10's barriers to 0.008 eV on average (1% of their mean size), and 159 reaction energies to 0.012 eV (1%). A finer k-mesh moved such values by under 0.01 eV on average (under 1%), and by 0.17 eV at most.", "Energies are electronic ones, extrapolated to no smearing, with no zero-point, thermal or entropy terms and no spin–orbit coupling. They hold for this slab and coverage, and the slab's size wasn't varied for this case."], "reacting_bonds": {"site_and_mechanism": "the two groups join and leave", "bonds_to_form": ["H159–H160"], "bonds_to_break": ["Si11–H159", "Si12–H160"], "pairs_that_the_search_drew_together": ["Si11–H160"]}, "outcome": "One saddle was found on the path.", "values": [{"quantity": "barrier", "definition": "The energy of the saddle less that of the surface before the step.", "eV": {"r²SCAN+rVV10": 2.68, "CCSD(T) on a cluster": 2.87, "HSE06-D3(BJ)": 2.64, "rev-vdW-DF2": 2.51, "RPBE": 2.53, "ωB97M-V on a cluster": 2.85}, "agreement": "The slab's 3 methods with dispersion span 0.17 eV, or 6% of r²SCAN+rVV10's value.", "zero_point_term_to_add_eV": {"r²SCAN+rVV10": -0.09}}, {"quantity": "reverse barrier", "definition": "The energy of the saddle less that of the path's end.", "eV": {"r²SCAN+rVV10": 0.51, "CCSD(T) on a cluster": 0.74, "HSE06-D3(BJ)": 0.53, "rev-vdW-DF2": 0.6, "RPBE": 0.66, "ωB97M-V on a cluster": 0.62}, "agreement": "The slab's 3 methods with dispersion span 0.09 eV, or 18% of r²SCAN+rVV10's value.", "zero_point_term_to_add_eV": {"r²SCAN+rVV10": 0.02}}, {"quantity": "reaction energy", "definition": "The energy of the products apart less that of the surface before the step. It's negative where the step releases energy. The surface after is the lowest of 3 relaxed forms.", "eV": {"r²SCAN+rVV10": 2.21, "CCSD(T) on a cluster": 2.16, "HSE06-D3(BJ)": 2.18, "rev-vdW-DF2": 1.96, "RPBE": 1.86, "ωB97M-V on a cluster": 2.3}, "agreement": "The slab's 3 methods with dispersion agree on the sign, and span 0.25 eV, or 11% of r²SCAN+rVV10's value. RPBE, without dispersion, has the same sign as r²SCAN+rVV10.", "zero_point_term_to_add_eV": {"r²SCAN+rVV10": -0.16}}, {"quantity": "reaction energy before anything leaves", "definition": "The energy of the path's end less that of the surface before the step.", "eV": {"r²SCAN+rVV10": 2.17, "CCSD(T) on a cluster": 2.13, "HSE06-D3(BJ)": 2.11, "rev-vdW-DF2": 1.91, "RPBE": 1.87, "ωB97M-V on a cluster": 2.23}, "agreement": "The slab's 3 methods with dispersion agree on the sign, and span 0.26 eV, or 12% of r²SCAN+rVV10's value. RPBE, without dispersion, has the same sign as r²SCAN+rVV10.", "zero_point_term_to_add_eV": {"r²SCAN+rVV10": -0.11}}, {"quantity": "desorption energy of what leaves", "definition": "The energy of the products apart less that of the path's end. It includes the surface's relaxation afterwards, and no barrier to it was searched for.", "eV": {"r²SCAN+rVV10": 0.04, "CCSD(T) on a cluster": 0.03, "HSE06-D3(BJ)": 0.07, "rev-vdW-DF2": 0.05, "RPBE": -0.01, "ωB97M-V on a cluster": 0.07}, "agreement": "The slab's 3 methods with dispersion agree on the sign, and span 0.03 eV.", "zero_point_term_to_add_eV": {"r²SCAN+rVV10": -0.05}}], "rate_constants": {"about": "log₁₀ of rates in s⁻¹ over one saddle at one site, by harmonic transition-state theory. Each takes its method's energies, and r²SCAN+rVV10's quantum vibrations of the atoms that the zero-point terms cover, with those under 50 cm⁻¹ raised to that. The spread is that of the methods with dispersion. It isn't the whole error, since tunnelling, other paths, anharmonic motion and the other atoms' entropy are left out. None is given where a barrier is too low for the theory, or from a molecule that the method binds by under 3kT. They haven't been checked against measurements, and aren't rates of growth or etching.", "tables": [{"of": "From the surface before the step over the saddle.", "rates": [{"celsius": 400, "log10_per_second": {"r²SCAN+rVV10": -6.2, "CCSD(T) on a cluster": -7.6, "HSE06-D3(BJ)": -5.9, "rev-vdW-DF2": -4.9, "RPBE": -5.1, "ωB97M-V on a cluster": -7.5}, "spread_in_decades": 2.7}, {"celsius": 600, "log10_per_second": {"r²SCAN+rVV10": -1.7, "CCSD(T) on a cluster": -2.8, "HSE06-D3(BJ)": -1.4, "rev-vdW-DF2": -0.7, "RPBE": -0.8, "ωB97M-V on a cluster": -2.7}, "spread_in_decades": 2.1}, {"celsius": 800, "log10_per_second": {"r²SCAN+rVV10": 1.2, "CCSD(T) on a cluster": 0.3, "HSE06-D3(BJ)": 1.3, "rev-vdW-DF2": 2.0, "RPBE": 1.9, "ωB97M-V on a cluster": 0.4}, "spread_in_decades": 1.7}, {"celsius": 1000, "log10_per_second": {"r²SCAN+rVV10": 3.1, "CCSD(T) on a cluster": 2.4, "HSE06-D3(BJ)": 3.3, "rev-vdW-DF2": 3.8, "RPBE": 3.7, "ωB97M-V on a cluster": 2.4}, "spread_in_decades": 1.4}]}]}, "notes": ["HSE06-D3(BJ)'s values, and those on a cluster that build on them, are less sure, since the program warned of the path's end (dispersion reference change)."], "states": {"about": "All of these are r²SCAN+rVV10's, unless a key names another method. An atom's number is its place in the cell, and a bonded neighbour is any atom within about 1.3 times the sum of the covalent radii, which at a saddle can be a mere contact. Energies count from the surface before the step, with any arriving gas far away. An imaginary wavenumber is from DFT's curvature along a direction that the optimiser's model gave, so its size is a lower limit. Stiff vibrations are the harmonic ones above 1300 cm⁻¹, of the atoms around the reacting bonds alone. Bader's charges are left out where their basins were doubtful, and on a slab with covalent bonds between like atoms, where their signs can mislead. Löwdin's are on another scale, and are too positive by the electrons that their orbitals miss, as their mean shows. A slab's gap and edges are those of the whole thin slab at its k-points, surface states and underside included, so they aren't the material's own. Those points omit Γ, so they can overstate even the slab's gap, and serve only to compare states. Where a molecule has no bound empty level, its LUMO is a state of its box. The dipole is the whole cell's, and is positive where its positive end is on top.", "in_order": [{"state": "the surface before the step", "is": "a minimum", "energy_eV": 0.0, "lengths_Å": {"H159–H160": 3.44, "Si11–H159": 1.49, "Si12–H160": 1.49, "Si11–H160": 3.25}, "stiff_vibrations_per_cm": [2152, 2159], "bonded_neighbours_Å": {"Si11": "H159 1.49, Si23 2.37, Si27 2.37, Si12 2.42", "Si12": "H160 1.49, Si24 2.37, Si28 2.37, Si11 2.42", "H159": "Si11 1.49", "H160": "Si12 1.49"}, "loewdin_charges_e": {"Si11": 0.15, "Si12": 0.15, "H159": -0.04, "H160": -0.04, "mean of all atoms": 0.04}, "gap_eV": {"r²SCAN+rVV10": 1.82, "HSE06-D3(BJ)": 2.27}, "band_edges_from_the_vacuum_eV": {"r²SCAN+rVV10": {"highest_filled": -5.42, "lowest_empty": -3.6}, "HSE06-D3(BJ)": {"highest_filled": -5.66, "lowest_empty": -3.39}}, "dipole_e_Å": 0.18}, {"state": "the path's start", "is": "a minimum", "energy_eV": 0.0, "lengths_Å": {"H159–H160": 3.44, "Si11–H159": 1.49, "Si12–H160": 1.49, "Si11–H160": 3.24}}, {"state": "the saddle", "is": "a saddle", "energy_eV": 2.68, "lengths_Å": {"H159–H160": 0.95, "Si11–H159": 1.7, "Si12–H160": 2.13, "Si11–H160": 1.74}, "angles_deg": {"Si11–H159–H160": 76, "Si12–H160–H159": 148}, "imaginary_wavenumber_per_cm": 788, "stiff_vibrations_per_cm": [1432, 1938], "bonded_neighbours_Å": {"Si11": "H159 1.70, H160 1.74, Si27 2.36, Si23 2.36, Si12 2.42", "Si12": "Si28 2.40, Si24 2.40, Si11 2.42", "H159": "H160 0.95, Si11 1.70", "H160": "H159 0.95, Si11 1.74"}, "loewdin_charges_e": {"Si11": 0.26, "Si12": -0.23, "H159": 0.05, "H160": 0.15, "mean of all atoms": 0.04}, "gap_eV": {"r²SCAN+rVV10": 1.43, "HSE06-D3(BJ)": 1.83}, "dipole_e_Å": 0.21}, {"state": "the path's end", "is": "a minimum", "energy_eV": 2.17, "lengths_Å": {"H159–H160": 0.74, "Si11–H159": 3.25, "Si12–H160": 4.05, "Si11–H160": 3.11}, "stiff_vibrations_per_cm": [4385], "bonded_neighbours_Å": {"Si11": "Si12 2.30, Si23 2.34, Si27 2.34", "Si12": "Si11 2.30, Si24 2.39, Si28 2.39", "H159": "H160 0.74", "H160": "H159 0.74"}, "loewdin_charges_e": {"Si11": 0.21, "Si12": -0.14, "H159": 0.04, "H160": 0.04, "mean of all atoms": 0.04}, "gap_eV": {"r²SCAN+rVV10": 1.15, "HSE06-D3(BJ)": 1.52}, "dipole_e_Å": 0.14}, {"state": "the surface after the step", "is": "a minimum", "bonded_neighbours_Å": {"Si11": "Si12 2.28, Si27 2.34, Si23 2.34", "Si12": "Si11 2.28, Si28 2.38, Si24 2.38"}, "loewdin_charges_e": {"Si11": 0.19, "Si12": -0.13, "mean of all atoms": 0.04}, "gap_eV": {"r²SCAN+rVV10": 1.09, "HSE06-D3(BJ)": 1.46}, "band_edges_from_the_vacuum_eV": {"r²SCAN+rVV10": {"highest_filled": -5.07, "lowest_empty": -3.98}, "HSE06-D3(BJ)": {"highest_filled": -5.24, "lowest_empty": -3.78}}, "dipole_e_Å": 0.12}, {"state": "the leaving gas", "is": "a molecule of H₂", "lengths_Å": {"H159–H160": 0.74}, "stiff_vibrations_per_cm": [4429], "bonded_neighbours_Å": {"H159": "H160 0.74", "H160": "H159 0.74"}, "loewdin_charges_e": {"H159": 0.04, "H160": 0.04, "mean of all atoms": 0.04}, "homo_lumo_gap_eV": {"r²SCAN+rVV10": 10.91, "HSE06-D3(BJ)": 11.49}}]}, "structures": {"about": "Positions in Å of the reacting groups and the atoms that hold them, with the vacuum along +z. The slab is periodic in its plane, so two bonded atoms may be printed a cell apart. The minima and saddles are r²SCAN+rVV10's.", "the path's start": "Si11 8.55 7.80 14.88; Si12 10.96 7.80 14.88; Si23 7.92 5.85 13.68; Si24 11.58 5.85 13.68; Si27 7.92 9.75 13.68; Si28 11.58 9.75 13.68; H159 8.03 7.80 16.28; H160 11.47 7.80 16.28", "the saddle": "Si11 8.74 7.80 14.55; Si12 11.10 7.80 15.09; Si23 7.92 5.78 13.65; Si24 11.58 5.90 13.71; Si27 7.92 9.82 13.65; Si28 11.58 9.70 13.71; H159 8.33 7.80 16.20; H160 9.28 7.80 16.20", "the path's end": "Si11 8.87 7.80 14.42; Si12 11.08 7.80 15.05; Si23 7.91 5.80 13.68; Si24 11.58 5.89 13.71; Si27 7.91 9.81 13.68; Si28 11.58 9.72 13.71; H159 7.00 7.78 17.08; H160 7.71 7.78 17.30"}, "run_times": ["relaxations with the learned potential PET-MAD and D3(BJ) (160 atoms): 24 s on 8 vCPUs (Intel Xeon).", "search for the step's paths with the learned potential PET-MAD and D3(BJ) (160 atoms): 1,257 s on 16 vCPUs (AMD EPYC).", "r²SCAN+rVV10 relaxation in our DFT code, with the learned potential PET-MAD choosing the steps, 4 runs (158 to 160 atoms): 65 to 115 s each on 16 vCPUs (AMD EPYC).", "r²SCAN+rVV10 single point in our DFT code, with a search for lower electronic states, 8 runs (158 to 160 atoms): 147 to 380 s each on 16 vCPUs (AMD EPYC, Intel Xeon).", "r²SCAN+rVV10 search for saddles and their ends in our DFT code, with the learned potential PET-MAD choosing the steps (160 atoms): 2,489 s on 16 vCPUs (AMD EPYC).", "r²SCAN+rVV10 relaxation of a molecule in our DFT code, with the learned potential PET-MAD choosing the steps (2 atoms): 23 s on 8 vCPUs (AMD EPYC).", "r²SCAN+rVV10 single point of a molecule in our DFT code, with a search for lower electronic states (2 atoms): 90 s on 8 vCPUs (Intel Xeon).", "rev-vdW-DF2 single point of a molecule in our DFT code, with a search for lower electronic states (2 atoms): 15 s on 8 vCPUs (AMD EPYC).", "RPBE single point of a molecule in our DFT code, with a search for lower electronic states (2 atoms): 10 s on 8 vCPUs (AMD EPYC).", "HSE06-D3(BJ) single point of a molecule in our DFT code, with a search for lower electronic states (2 atoms): 16 s on 8 vCPUs (AMD EPYC).", "rev-vdW-DF2 single point in our DFT code, with a search for lower electronic states (160 atoms): 132 s on 16 vCPUs (AMD EPYC).", "RPBE single point in our DFT code, with a search for lower electronic states (160 atoms): 125 s on 16 vCPUs (Intel Xeon).", "HSE06-D3(BJ) single point in our DFT code, with a search for lower electronic states (160 atoms): 25 s on one H200.", "rev-vdW-DF2 single points on 3 structures in our DFT code, with a search for lower electronic states (160 atoms): 343 s on 16 vCPUs (AMD EPYC).", "RPBE single points on 3 structures in our DFT code, with a search for lower electronic states (160 atoms): 333 s on 16 vCPUs (AMD EPYC).", "HSE06-D3(BJ) single points on 3 structures in our DFT code, with a search for lower electronic states (160 atoms): 83 s on one H200.", "r²SCAN+rVV10 force constants by finite differences in our DFT code, 4 runs (158 to 160 atoms): 393 to 956 s each on 16 vCPUs (AMD EPYC).", "r²SCAN+rVV10 force constants by finite differences in our DFT code (2 atoms): 38 s on 8 vCPUs (AMD EPYC).", "single points of a molecule or a capped cluster in HSE06-D3(BJ), ωB97M-V, r²SCAN+rVV10, in a triple-zeta basis, in our DFT code, 5 runs (2 to 23 atoms): 5 to 105 s each on 8 vCPUs (AMD EPYC, Intel Xeon).", "CCSD(T) of a molecule or a capped cluster in a triple-zeta basis, with MP2 in a quadruple-zeta one, in our DFT code, 4 runs (21 to 23 atoms): 68 to 167 s each on 32 vCPUs (AMD EPYC, Intel Xeon).", "CCSD(T) of a molecule or a capped cluster in a triple-zeta basis, with MP2 in a quadruple-zeta one, in our DFT code (2 atoms): 4 s on 8 vCPUs (AMD EPYC)."]}